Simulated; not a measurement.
{"film": "borophosphosilicate glass with three B and two P to 14 Si", "guest": "Re", "method": "Plane-wave PAW DFT in our DFT code, at Γ, in fixed periodic cells with one added atom of the guest. Many starts were proposed by a learned potential, and r²SCAN found every structure here, with a cutoff of 330 eV, coarse grids and a held total spin. Energies are single points at those structures, with a free spin and the program's search for lower electronic states, in r²SCAN, r²SCAN+rVV10 and PBEsol at 570 eV, and in HSE06 and DD-PBE0 at 510 eV. (The cutoffs are smooth, and the program's warnings quote their upper ends, 10% higher.) Another method may prefer another site, spin or path than r²SCAN's. DD-PBE0 is PBE0 with 1/ε∞ of exact exchange, here 0.46. A full shell with a wide gap was tested for a magnetic state only in r²SCAN. There is no spin–orbit coupling, and no thermal or zero-point term. A cell's highest filled and lowest empty Kohn–Sham levels are given where they lie at the guest, shifted for its images, which can put them outside the gap.", "cells": "The film is modelled by 5 periodic cells, with no surface, which were chosen from 12 for a low energy and a wide gap. Each was built from chosen groups, with no dangling bond, by Wooten, Winer and Weaire's bond switching on our own rough springs, at a chosen 2.18 g/cm³, so its chemistry is assumed, and a deposited film has more defects. The learned potential PET-MAD-S 1.6 then relaxed each, with or without a brief anneal, and kept whichever of 40 or more local disturbances lowered it, and r²SCAN+rVV10 relaxed it to zero stress. This record uses 2 of them.", "check_against_measurements": "We found no measured energy of solution or charge level to check these against. Ten ions' bonds in silica, two silicate glasses and As₂Se₃ were a mean of 3.7% from those in X-ray absorption, and mostly too long, which missed our mark of 3%. The measured ions have compensating charges nearby, which these lack, and six are in a glass of another composition.", "known_errors": "Cells scatter by a median 0.14 eV, and in 10 trials another seed's first search moved the stablest energy by a mean of 0.15 eV (each about 6% of a typical one), and at worst by 0.65 eV. In cells four times as large, 9 energies at charge +1 moved by a mean of 0.02 eV (about 1%), 16 at +2 by 0.10 eV (2%), and 10 at higher charges by 0.25 eV (5%), and at worst by 0.53 eV. About a tenth of charged sites have a potential that is centred away from the guest, and can be further off. VASP's r²SCAN, at the same structures, differed from 21 energies of solution by a mean of 0.04 eV (1.5%). A search twice as hard found a site over 0.1 eV lower for 16 of 81 charges, and ended that much higher for 3. Real films have rarer and deeper sites, and other defects, than a few small cells do, and their density may differ.", "film_alone": {"atoms_in_a_cell": {"Si": 28, "B": 6, "P": 4, "O": 75}, "density_g_per_cm3": 2.26, "r²SCAN_permittivity_at_Γ_as_a_median_of_three_cells": {"static": 3.95, "optical": 2.19}, "gap_at_Γ_eV": {"r²SCAN": 5.89, "r²SCAN+rVV10": 5.76, "PBEsol": 5.25, "HSE06": 7.01, "DD-PBE0": 9.91}}, "definitions": "An energy of solution is that of moving one atom from its own crystal (hcp Re, relaxed in each semilocal method on a dense mesh), or from the vacuum, to the lowest site found in a cell. Any electrons go to or from the middle of that method's gap. A real contact sets another Fermi level, and each eV higher adds the charge × 1 eV, so a negative energy needn't mean that the metal dissolves. A charge is the whole cell's, and needn't be the guest's oxidation state. Its images are corrected by Kumagai and Oba's scheme. Charges from 0 to +3 were tried. A learned potential relaxed over 100 starts in a cell, in its voids and its bonds, and at each charge r²SCAN relaxed the lowest few and some others. The guest replaces no atom, so a slow reaction with the film could end lower. A charge has values only if r²SCAN leaves no loose electron, hole or spin in the film in at least half of the cells, though the film's own bonds may take up or give a pair of electrons. A level under 0 or over the gap lies in a band. Two of the film's atoms count as bonded up to 0.33 Å over their covalent radii's sum, unless both are Si, Ge, B or P and they share two or more N, O or C neighbours. A bond is listed as broken or made only if their distance also changes by over 0.5 Å, and a metal's contacts with metals, Si or Ge aren't listed.", "stablest_charge_at_mid-gap": {"r²SCAN": "0", "r²SCAN+rVV10": "0", "PBEsol": "0", "HSE06": "0", "DD-PBE0": "+2"}, "its_mean_energy_of_solution_eV": {"from_its_crystal": {"r²SCAN": 4.35, "r²SCAN+rVV10": 4.37, "PBEsol": 4.43}, "from_the_free_atom": {"r²SCAN": -3.16, "r²SCAN+rVV10": -3.59, "PBEsol": -4.36, "HSE06": -2.1, "DD-PBE0": -1.82}}, "references'_moments_μB": {"the_free_atom": 5.0}, "mean_charge_levels_over_the_valence_edge_eV": {"r²SCAN": {"+3/+2": 0.22, "+2/+1": 1.93, "+1/0": 2.17}, "r²SCAN+rVV10": {"+3/+2": 0.24, "+2/+1": 1.9, "+1/0": 2.17}, "PBEsol": {"+3/+2": 0.27, "+2/+1": 0.94, "+1/0": 2.03}, "HSE06": {"+3/+2": 0.98, "+2/0": 3.13}, "DD-PBE0": {"+3/+2": 2.5, "+2/0": 5.35}}, "methods_agree_on": {"the_stablest_charge": false, "the_sign_from_its_crystal": true, "the_sign_from_the_free_atom": true}, "by_charge": {"0": {"mean_from_its_crystal_eV": {"r²SCAN": 4.35, "r²SCAN+rVV10": 4.37, "PBEsol": 4.43}, "mean_from_the_free_atom_eV": {"r²SCAN": -3.16, "r²SCAN+rVV10": -3.59, "PBEsol": -4.36, "HSE06": -2.1, "DD-PBE0": -1.04}, "r²SCAN_lowest_sites": {"cell 1": {"from_its_crystal_eV": 4.31, "film's_bonds_changed": {"broken": {"P–O": 3}}, "neighbours_Å": "O 1.70, O 1.89, O 1.90, P 2.19", "guest's_Bader_charge_e": 1.85, "cell's_moment_μB": 1.0, "guest's_Hirshfeld_moment_μB": 0.64, "highest_filled_level": {"over_the_film's_valence_edge_eV": 2.47, "share_on_the_guest": 0.48}, "lowest_empty_level": {"over_the_film's_valence_edge_eV": 3.93, "share_on_the_guest": 0.48}, "atoms_within_3.6_Å_of_the_guest_xyz": "O -0.58 0.05 -1.59; O -1.00 1.08 1.19; O 1.89 0.22 0.10; P -0.52 -2.10 0.36; B -2.22 1.60 0.88; O -2.89 1.01 -0.16; Si 2.69 1.62 0.26; O -0.02 -2.69 1.79; O 0.48 -0.54 3.26; O 1.94 0.17 -2.93"}, "cell 2": {"from_its_crystal_eV": 4.39, "film's_bonds_changed": {"broken": {"P–O": 2}, "made": {"Si–O": 1}}, "neighbours_Å": "O 1.72, O 1.88, P 2.28, O 2.34, P 2.42", "guest's_Bader_charge_e": 1.65, "cell's_moment_μB": 1.0, "guest's_Hirshfeld_moment_μB": 0.55, "highest_filled_level": {"over_the_film's_valence_edge_eV": 2.77, "share_on_the_guest": 0.49}, "lowest_empty_level": {"over_the_film's_valence_edge_eV": 3.93, "share_on_the_guest": 0.42}, "atoms_within_3.6_Å_of_the_guest_xyz": "O 1.44 -0.37 0.87; O -1.27 1.12 0.81; P 0.91 1.65 -1.29; O -1.43 -1.13 1.47; P 0.33 -1.63 -1.77; Si -2.57 0.23 1.60; O -2.43 1.18 -1.89; O 2.03 1.18 -2.32; O -0.13 2.47 -2.19; O 1.79 -1.46 -2.36; O 1.70 2.83 -0.58; O 0.32 -3.15 -1.37; O -0.63 -1.69 -3.01; Si -1.96 -2.67 1.24"}}}, "+1": {"mean_from_its_crystal_eV": {"r²SCAN": 5.12, "r²SCAN+rVV10": 5.08, "PBEsol": 5.02}, "mean_from_the_free_atom_eV": {"r²SCAN": -2.38, "r²SCAN+rVV10": -2.88, "PBEsol": -3.76, "HSE06": -1.59, "DD-PBE0": -0.72}, "r²SCAN_lowest_sites": {"cell 1": {"from_its_crystal_eV": 5.33, "charge_correction_in_that_eV": 0.46, "film's_bonds_changed": {"broken": {"P–O": 3}}, "neighbours_Å": "O 1.66, O 1.85, O 1.85, P 2.26", "guest's_Bader_charge_e": 2.08, "cell's_moment_μB": 0, "highest_filled_level": {"over_the_film's_valence_edge_eV": -0.47, "share_on_the_guest": 0.33}, "lowest_empty_level": {"over_the_film's_valence_edge_eV": 1.44, "share_on_the_guest": 0.5}, "atoms_within_3.6_Å_of_the_guest_xyz": "O -0.58 -0.33 -1.52; O 1.78 0.35 0.32; O -0.93 1.01 1.24; P -0.44 -2.16 0.49; B -2.15 1.64 0.94; O -2.77 1.11 -0.15; O -0.03 -2.49 1.97; Si 2.70 1.73 0.41; O 2.02 0.27 -2.67; O 0.58 -0.45 3.51"}, "cell 2": {"from_its_crystal_eV": 4.91, "charge_correction_in_that_eV": 0.49, "film's_bonds_changed": {"broken": {"P–O": 2}, "made": {"Si–O": 1}}, "neighbours_Å": "O 1.67, O 1.82, O 2.20, P 2.42, P 2.47", "guest's_Bader_charge_e": 1.93, "cell's_moment_μB": 0, "highest_filled_level": {"over_the_film's_valence_edge_eV": -0.27, "share_on_the_guest": 0.54}, "lowest_empty_level": {"over_the_film's_valence_edge_eV": 2.02, "share_on_the_guest": 0.52}, "atoms_within_3.6_Å_of_the_guest_xyz": "O 1.51 -0.27 0.67; O -1.26 1.17 0.61; O -1.47 -1.03 1.27; P 0.86 1.78 -1.39; P 0.26 -1.60 -1.86; Si -2.65 0.30 1.48; O 1.71 -1.37 -2.43; O 1.94 1.24 -2.40; O -0.24 2.51 -2.24; O 1.62 2.93 -0.67; O 0.25 -3.11 -1.48; Si -2.02 -2.61 1.09; O -2.54 1.24 -2.04; O -0.71 -1.60 -3.08"}}}, "+2": {"mean_from_its_crystal_eV": {"r²SCAN": 6.13, "r²SCAN+rVV10": 6.06, "PBEsol": 6.71}, "mean_from_the_free_atom_eV": {"r²SCAN": -1.37, "r²SCAN+rVV10": -1.9, "PBEsol": -2.08, "HSE06": -1.35, "DD-PBE0": -1.82}, "r²SCAN_lowest_sites": {"cell 1": {"from_its_crystal_eV": 6.08, "charge_correction_in_that_eV": 1.62, "film's_bonds_changed": "none", "neighbours_Å": "O 2.00, O 2.01, O 2.57", "guest's_Bader_charge_e": 1.48, "cell's_moment_μB": 5.0, "guest's_Hirshfeld_moment_μB": 4.33, "highest_filled_level": {"over_the_film's_valence_edge_eV": -0.75, "share_on_the_guest": 0.67}, "lowest_empty_level": {"over_the_film's_valence_edge_eV": 2.25, "share_on_the_guest": 0.79}, "atoms_within_3.6_Å_of_the_guest_xyz": "O -0.49 1.39 -1.35; O 0.38 -1.65 1.07; O -1.88 -1.48 -0.94; O 0.33 -1.86 -2.24; O 2.82 1.01 -0.13; O 2.57 -1.38 -1.19; Si -1.27 -1.75 -2.45; P 0.20 -3.16 1.05; P -1.02 2.51 -2.21; O 0.67 1.75 3.02"}, "cell 2": {"from_its_crystal_eV": 6.19, "charge_correction_in_that_eV": 1.52, "film's_bonds_changed": {"broken": {"Si–O": 1, "P–O": 1}, "made": {"Si–O": 1}}, "neighbours_Å": "O 1.72, O 1.93, O 2.00, P 2.20, O 2.56", "guest's_Bader_charge_e": 1.8, "cell's_moment_μB": 1.0, "guest's_Hirshfeld_moment_μB": 0.52, "highest_filled_level": {"over_the_film's_valence_edge_eV": 0.91, "share_on_the_guest": 0.47}, "lowest_empty_level": {"over_the_film's_valence_edge_eV": 2.47, "share_on_the_guest": 0.44}, "atoms_within_3.6_Å_of_the_guest_xyz": "O 0.44 0.44 1.60; O -1.42 0.85 -1.00; O 0.38 -1.87 -0.59; P 1.72 1.03 -0.91; O -2.34 -0.67 0.80; Si -2.69 0.72 0.01; O 2.94 0.03 -0.94; O 1.39 1.52 -2.40; O -2.56 1.96 1.06; P 1.17 -2.85 -1.42; O 2.51 2.27 -0.34; Si -2.22 -1.23 2.33; O -1.13 -2.44 2.32"}}}, "+3": {"mean_from_its_crystal_eV": {"r²SCAN": 8.85, "r²SCAN+rVV10": 8.7, "PBEsol": 9.07}, "mean_from_the_free_atom_eV": {"r²SCAN": 1.35, "r²SCAN+rVV10": 0.74, "PBEsol": 0.29, "HSE06": 1.17, "DD-PBE0": 0.63}, "r²SCAN_lowest_sites": {"cell 1": {"from_its_crystal_eV": 9.06, "charge_correction_in_that_eV": 3.38, "film's_bonds_changed": {"broken": {"Si–O": 1}, "made": {"Si–O": 1}}, "neighbours_Å": "O 1.89, O 2.00, O 2.15, O 2.23, O 2.58", "guest's_Bader_charge_e": 1.91, "cell's_moment_μB": 4.0, "guest's_Hirshfeld_moment_μB": 3.26, "highest_filled_level": {"over_the_film's_valence_edge_eV": -1.69, "share_on_the_guest": 0.53}, "lowest_empty_level": {"over_the_film's_valence_edge_eV": 0.69, "share_on_the_guest": 0.75}, "atoms_within_3.6_Å_of_the_guest_xyz": "O -0.18 -1.63 -0.93; O 0.92 0.91 -1.53; O -0.92 -1.09 1.61; O -0.16 2.10 0.73; O -2.18 1.29 -0.51; B -0.47 -2.47 1.52; Si -1.32 2.64 -0.32; B 0.39 -2.28 -2.01; O 0.84 -2.71 1.46; P 0.60 2.11 -2.42; Si 1.09 2.58 1.77; O 2.92 -1.11 1.10; O -1.82 1.05 2.60; P -2.08 -0.38 2.63; O -0.56 2.94 -1.75; O 1.33 1.42 2.88"}, "cell 2": {"from_its_crystal_eV": 8.65, "charge_correction_in_that_eV": 3.51, "film's_bonds_changed": {"broken": {"Si–O": 1, "P–O": 1}, "made": {"Si–O": 1}}, "neighbours_Å": "O 1.66, O 1.86, O 1.96, P 2.31, O 2.51", "guest's_Bader_charge_e": 2.13, "cell's_moment_μB": 0, "highest_filled_level": {"over_the_film's_valence_edge_eV": -1.87, "share_on_the_guest": 0.61}, "lowest_empty_level": {"over_the_film's_valence_edge_eV": -0.13, "share_on_the_guest": 0.52}, "atoms_within_3.6_Å_of_the_guest_xyz": "O 0.58 0.24 1.54; O -1.37 0.74 -1.02; O 0.36 -1.78 -0.73; P 1.82 1.08 -0.94; O -2.28 -0.68 0.79; Si -2.69 0.69 0.00; O 2.94 0.00 -0.88; O 1.36 1.48 -2.37; O -2.47 1.96 0.98; P 1.18 -2.83 -1.49; Si -2.21 -1.24 2.34; O 2.57 2.31 -0.37; O -1.12 -2.44 2.30"}}}}, "doubts": ["Some of these results are doubtful; see the notes after them."], "notes_on_the_results": {"doubts": ["No lower charge than the stablest was tried.", "At charge 0, the cells' sites rank quite differently in PBEsol than in r²SCAN, so the mean there is probably too high, and its levels unsure.", "At charge +1, the cells' sites rank quite differently in DD-PBE0 than in r²SCAN, so the mean there is probably too high, and its levels unsure.", "At charge +2, the cells' sites rank quite differently in PBEsol and DD-PBE0 than in r²SCAN, so the mean there is probably too high, and its levels unsure.", "At charge +3, the cells' sites rank quite differently in PBEsol and DD-PBE0 than in r²SCAN, so the mean there is probably too high, and its levels unsure."]}, "run_times": ["the guest's starting places, by geometry alone, 2 runs: 9 to 11 s each on 4 vCPUs (AMD EPYC 9755).", "relaxations with a learned potential, and not DFT, 16 runs (114 atoms): 7 to 27 s each on one shared H100.", "relaxations at each charge, in r²SCAN at the searches' cutoff, in our DFT code, 2 runs (114 atoms): 364 to 408 s each on one H100.", "single points in r²SCAN, then r²SCAN+rVV10, then PBEsol, with the search for lower states, in our DFT code, 10 runs (113 to 114 atoms): 68 to 806 s each on 8 vCPUs (AMD EPYC, AMD EPYC 9755, Intel Xeon).", "single points in HSE06, then DD-PBE0, with the search for lower states, in our DFT code, 2 runs (113 atoms): 15 to 17 s each on one H200.", "single points in HSE06, then DD-PBE0, with the search for lower states, in our DFT code, 8 runs (114 atoms): 32 to 65 s each on one H100.", "relaxations of the film with the guest taken out, in r²SCAN at the searches' cutoff, in our DFT code, 2 runs (113 atoms): 738 to 1,189 s each on 4 vCPUs (AMD EPYC 9755).", "single points in r²SCAN, with the search for lower states, in our DFT code, 2 runs (113 atoms): 96 to 117 s each on 8 vCPUs (AMD EPYC 9755).", "relaxations at each charge, in r²SCAN at the searches' cutoff, in our DFT code (114 atoms): 2,154 s on 4 vCPUs (AMD EPYC 9755).", "the free atom in r²SCAN, in our DFT code (1 atoms): 25 s on 8 vCPUs (AMD EPYC).", "the free atom in r²SCAN+rVV10, in our DFT code (1 atoms): 38 s on 8 vCPUs (AMD EPYC).", "the free atom in PBEsol, in our DFT code (1 atoms): 18 s on 8 vCPUs (AMD EPYC).", "the free atom in HSE06, in our DFT code (1 atoms): 29 s on 8 vCPUs (AMD EPYC).", "the free atom in DD-PBE0, in our DFT code (1 atoms): 42 s on 8 vCPUs (AMD EPYC 9755).", "the guest's own crystal, relaxed in r²SCAN, in our DFT code (2 atoms): 18 s on 8 vCPUs (AMD EPYC).", "the guest's own crystal, relaxed in r²SCAN+rVV10, in our DFT code (2 atoms): 19 s on 8 vCPUs (AMD EPYC).", "the guest's own crystal, relaxed in PBEsol, in our DFT code (2 atoms): 13 s on 8 vCPUs (AMD EPYC)."]}